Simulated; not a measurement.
{"formula": "CoTiF6", "space_group": "R-3", "property": "refractive index and optical absorption", "method": {"name": "r²SCAN+U by independent particles, moved to HSE06's gap, without excitons, local fields, phonons or spin–orbit coupling", "program": "dft", "known_error": "We have no test on magnets, and in our tests on 54 other crystals with direct gaps over 1.2 eV, it missed the refractive index measured below the gap by 3% on average."}, "notes": ["In a magnet one shift for all transitions is crude, and those within an ion's own shell, which colour many such crystals, are missing.", "The onsets share the error of HSE06's gap. In our tests on 44 magnetic insulators of 3d metals, HSE06 missed the measured gap, mostly an edge of absorption, by 0.7 eV on average, and was usually too wide.", "The remaining notes are on the crystal's structure and ground state.", "In our tests on five chlorides and bromides, the gap in r²SCAN with a U was up to 1.5 eV too narrow. We have tested no fluoride, whose gap may be several eV too narrow.", "r²SCAN+U can choose the wrong magnetic order, or give one to a crystal that really has none."], "caution": "Some of these results are doubtful; see the notes after them.", "values": {"refractive_index_at_long_wavelengths": 1.61, "electronic_permittivity": 2.6, "refractive_index_at_589_nm": 1.64, "refractive_index_at_589_nm_by_polarisation": {"across c": 1.64, "along c": 1.65}, "birefringence_at_long_wavelengths": 0.005, "birefringence_at_589_nm": 0.005, "abbe_number": 27, "onset_of_direct_absorption_at_1_per_μm_eV": 3.96, "onset_above_band_gap_eV": 0.02, "onset_of_direct_absorption_at_10_per_μm_eV": 4.02, "direct_absorption_at_589_nm_per_μm": 0, "efficiency_of_an_ideal_solar_cell_0.5_μm_thick_by_direct_absorption_percent": 0.0}, "structure": {"cell": {"a": 5.193, "c": 13.442}, "sites": [["Co", "3a", 0, 0, 0], ["Ti", "3b", 0, 0, 0.5], ["F", "18f", 0.0161, 0.4011, 0.2472]], "relaxed_in": "r²SCAN+U (U = 2.3 eV on Co and 1.4 eV on Ti)", "starting_structure": "a calculated one, made by putting other elements into a structure from the Materials Project or the Crystallography Open Database and relaxing it with the learned potential PET-OMat"}, "ground_state": {"method": "r²SCAN+U", "program": "dft", "energy_above_hull_meV_per_atom": 0, "magnetic_order": "antiferromagnetic"}, "notes_on_the_results": {"notes": ["Every transition is moved up by 0.90 eV, which makes the least direct gap 3.96 eV, as in HSE06. The band gap in HSE06 is 3.94 eV, and without phonons nothing is absorbed between the two.", "The transition across r²SCAN+U's least direct gap is forbidden or nearly so: its Kane energy 2|p|²/m is under 0.01 eV. The first transition at that point whose mean Kane energy is 1 eV or more lies 3.03 eV higher. But absorption is strong just above that gap, so the transition across the least direct gap doesn't describe the edge.", "The polarisations' onsets lie close together: their spread, from where one reaches 1 per μm to where all do, is 0.01 eV.", "Up to 11 eV, the mean ε₂, smoothed, has 7 peaks, of which the lowest in energy and the most prominent are 1.3 at 4.1 eV, 1.4 at 5.2 eV, 5.5 at 7.0 eV and 2.6 at 10.7 eV.", "The order of its spins splits polarisations that the given structure makes alike, so the spread of the onsets is unsure, and the birefringence may owe something to that order."]}, "run_times": {"this_property": ["HSE06 single point with band energies (16 atoms, 24 k-points, bands at 4 k-points, spin-polarised): 43 s on 16 vCPUs (AMD EPYC).", "r²SCAN+U single point with independent-particle optics, 2 runs (16 atoms, 256 k-points, spin-polarised): 35 s (1 k-point for the optics, 45 empty bands) and 46 min (67 empty bands) on 16 vCPUs (AMD EPYC).", "Together these used 13 vCPU-hours."]}}